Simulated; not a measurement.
{"formula": "MoMnP", "space_group": "P2_1/m", "property": "Bader charges", "method": {"name": "r²SCAN, with Bader's analysis of the density", "program": "our DFT code", "known_error": "In our tests on over 100 crystals, our DFT code's and VASP's mean charges of an element differed by 0.01 e in the median, and by about 0.3 e at most, in perchlorates, where our DFT code's match a calculation with all the electrons."}, "notes": ["Sites are numbered by element in the order of the structure's list, and are given only where an element's atoms differ by 0.05 e or more.", "A Bader charge is not an oxidation state: in a salt it's usually smaller, and in an alloy it also counts how the atoms share the space.", "Our own script averages the atoms' charges, and gives any maximum of the density on a bond between two like atoms of a non-metal or metalloid to those atoms.", "Electrons between the atoms, as in an electride, count as an atom's unless the density has a maximum there.", "The remaining notes are on the crystal's structure and ground state.", "r²SCAN can give a metal moments that are too large, or that the real one lacks, and can choose the wrong order."], "caution": "The crystal's structure or ground state is in some doubt; see the notes after the results.", "values": {"mean_charges_e": {"Mo": 0.72, "Mn": 0.47, "P": -1.19}, "charges_of_unlike_sites_e": {"Mn1": 0.43, "Mn2": 0.48, "Mn3": 0.5}, "mean_basin_volumes_Å3": {"Mo": 13.7, "Mn": 9.8, "P": 14.6}}, "structure": {"cell": {"a": 6.066, "b": 3.619, "c": 10.435, "beta": 90.24}, "sites": [["Mo", "2e", 0.0306, 0.25, 0.2205], ["Mo", "2e", 0.5457, 0.25, 0.1183], ["Mo", "2e", 0.6477, 0.25, 0.4137], ["Mn", "2e", -0.0006, 0.25, 0.5863], ["Mn", "2e", 0.1364, 0.25, 0.964], ["Mn", "2e", 0.6312, 0.25, 0.7027], ["P", "2e", 0.2458, 0.25, 0.421], ["P", "2e", 0.2587, 0.25, 0.7523], ["P", "2e", 0.7549, 0.25, 0.9133]], "relaxed_in": "r²SCAN", "starting_structure": "a calculated one from the Alexandria database"}, "ground_state": {"method": "r²SCAN", "program": "our DFT code", "energy_above_hull_meV_per_atom": 24, "magnetic_order": "antiferromagnetic", "kind_of_order_is_decided_in_this_method": false}, "notes_on_the_results": {"notes": ["The remaining notes are on the crystal's structure and ground state.", "Another structure of this formula, one built by analogy with a form of MoFeP, in space group Pnma, lies 15 meV per atom below the crystal.", "The magnetic order is undecided, since the lowest states are too close to rank with confidence."]}, "run_times": {"this_property": ["Our DFT code, r²SCAN single point with Bader charges (36 atoms, 216 k-points, spin-polarised): 4.7 min on 16 vCPUs (Intel Xeon)."]}}